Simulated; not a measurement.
{"formula": "Ho2(CO3)(OH)4", "space_group": "P2_1/c", "property": "refractive index and optical absorption", "method": {"name": "r²SCAN+rVV10 by independent particles, moved to HSE06's gap, without excitons, local fields, phonons or spin–orbit coupling", "program": "our DFT code"}, "notes": ["The 4f electrons of Ho are held in the core, so every transition from or to them is missing, and the real crystal can absorb light below these onsets.", "The onsets share the error of HSE06's gap. In our tests on 19 crystals other than halides to which it gave over 6 eV, HSE06 missed the measured gap, mostly an edge of absorption, by 0.65 eV on average, and was usually too narrow.", "The remaining notes are on the crystal's structure and ground state.", "Ho is calculated as trivalent, with its 4f electrons held in the core, so their moment and levels are left out. Its PAW file is pslibrary's, regenerated with an added f projector that was set by agreement with VASP.", "The gap in r²SCAN+rVV10 is usually too narrow, but the 4f levels that are left out, above all Pr's and Tb's, can really lie inside a wide gap, and make the real one narrower still."], "structure": {"cell": {"a": 6.205, "b": 5.94, "c": 15.198, "beta": 96.96}, "sites": [["Ho", "4e", 0.0789, 0.2383, 0.318], ["Ho", "4e", 0.0917, 0.2519, 0.5655], ["H", "4e", 0.2719, 0.6711, 0.0768], ["H", "4e", 0.3142, 0.5282, 0.4454], ["H", "4e", 0.3248, 0.5022, 0.6974], ["H", "4e", 0.3309, 0.5457, 0.2131], ["C", "4e", 0.4007, 0.5739, 0.8826], ["O", "4e", 0.1208, 0.6318, 0.059], ["O", "4e", 0.171, 0.028, 0.1897], ["O", "4e", 0.1756, 0.0467, 0.947], ["O", "4e", 0.1943, -0.0051, 0.7337], ["O", "4e", 0.1938, 0.6134, 0.8736], ["O", "4e", 0.4555, 0.1219, 0.3562], ["O", "4e", 0.4651, 0.2218, 0.5851]], "relaxed_in": "r²SCAN+rVV10", "starting_structure": "a calculated one from the Materials Project"}, "values": {"refractive_index_at_long_wavelengths": 1.69, "electronic_permittivity": 2.84, "refractive_index_at_589_nm": 1.7, "refractive_index_at_589_nm_by_polarisation": {"at 3° from c": 1.65, "along b": 1.72, "nearly perpendicular to the bc plane": 1.74}, "birefringence_at_long_wavelengths": 0.086, "birefringence_at_589_nm": 0.089, "abbe_number": 66, "onset_of_direct_absorption_at_1_per_μm_eV": 7.13, "onset_above_band_gap_eV": 0.15, "onset_of_direct_absorption_at_10_per_μm_eV": 7.73, "direct_absorption_at_589_nm_per_μm": 0, "efficiency_of_an_ideal_solar_cell_0.5_μm_thick_by_direct_absorption_percent": 0.0}, "ground_state": {"method": "r²SCAN+rVV10", "program": "our DFT code", "energy_above_hull_meV_per_atom": 0, "magnetic_order_without_4f_moments": "none"}, "notes_on_the_results": {"notes": ["Every transition is moved up by 1.29 eV, which makes the least direct gap 7.02 eV, as in HSE06. The band gap in HSE06 is 6.97 eV, and without phonons nothing is absorbed between the two.", "The transition across r²SCAN+rVV10's least direct gap, at Γ, is weak: its Kane energy 2|p|²/m is 0.48 eV, as a mean over polarisations. The first transition at that point whose mean Kane energy is 1 eV or more lies 0.08 eV higher.", "Some polarisation reaches 1 per μm at 7.07 eV, and at 7.44 eV all of them do, a spread of 0.37 eV. The first polarisation lies perpendicular to the ab plane and the last at 22° from a, 69° apart.", "Up to 14 eV, the mean ε₂, smoothed, has peaks of 3.2 at 10.2 eV and 3.2 at 12.5 eV."], "on_the_method": {"known_error": "We have no test with 4f electrons held in the core, and in our tests on 54 other crystals with direct gaps over 1.2 eV, it missed the refractive index measured below the gap by 3% on average."}}, "run_times": {"this_property": ["Our DFT code, HSE06 single point with band energies (56 atoms, 12 k-points, bands at 6 k-points): 7.6 min on 16 vCPUs (AMD EPYC).", "Our DFT code, r²SCAN+rVV10 single point with independent-particle optics, 2 runs (56 atoms, 32 k-points): 35 s (1 k-point for the optics, 138 empty bands) and 10 min (183 empty bands) on 16 vCPUs (AMD EPYC).", "Together these used 4.9 vCPU-hours."]}}